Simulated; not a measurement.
{"formula": "Gd2SiO5", "space_group": "P2_1/c", "property": "lattice thermal conductivity", "of": {"temperature_K": 600}, "method": {"name": "the phonons' Boltzmann equation with three-phonon, four-phonon and isotope scattering but none by spins, and wave-like tunnelling between branches, on forces from r²SCAN", "program": "The DFT code, phono3py 4.13 and FourPhonon 1.3, with our own scripts for the force constants", "known_error": "In our test of r²SCAN near 300 K on 7 crystals with such strongly damped phonons, it was typically a factor of 1.4 from the measured value, and mostly too low. None of those was a metal or a magnet, or held hydrogen."}, "notes": ["The crystal is taken as perfectly ordered, and any mixing of its elements on one kind of site, as in a solid solution, would usually lower the conductivity, and greatly if their masses differ widely.", "The conductivity is a mean over directions, for the perfect lattice as it is at 0 K, whether or not that survives to this temperature.", "The force constants were fitted to the forces in 70 randomly displaced supercells, with Born charges found by perturbation theory with PBEsol, on the crystal as relaxed in that.", "The forces are those of the antiferromagnetic state that was calculated, at 0 K. Heat that the spins carry is left out, and so is their scattering of phonons. That scattering would lower the lattice's part, above all where the spins are disordered. In our test at 300 K, MnF₂, MnO and MnTe, and NiO and Fe₂O₃ with a U, came out at 0.7 to 1.4 times their measured conductivities, but Cr₂O₃ at 3.4 times.", "The strongest bonds set the cubic forces' share, which says little of a loosely held atom.", "The carriers' medians are weighted by the heat that each mode carries, and that of the free path needn't be the product of the other two. These medians follow whichever modes still carry the heat, so more scattering can raise them.", "Branches are counted from the lowest at each wavevector.", "The phonons' mesh has 175 wavevectors, and a listed mode's share of the heat is that of all its equivalent wavevectors together. The modes nearest Γ also stand for the longer waves that the mesh misses, so their shares, and those of the lowest frequencies, depend on the mesh. The four-phonon rates are sampled at random, so the lifetime and share of a mode that is scattered mostly that way can be far off.", "Tunnelling between branches is in the conductivity, and is left out of the shares of the heat and of the medians. Tunnelling isn't calculated again for any figure in grains, with one isotope or without four-phonon scattering.", "The grains' walls are taken to scatter every phonon.", "The heat capacity and the diffusivity too are the vibrations' alone.", "Wavevectors q are in the reciprocal axes of the conventional cell.", "The remaining notes are on the crystal's structure and ground state.", "The gap in r²SCAN is typically 20 to 30% too narrow, by our tests.", "r²SCAN can choose the wrong magnetic order, or give one to a crystal that really has none."], "caution": "Some of these results are doubtful; see the notes after them.", "structure": {"cell": {"a": 9.138, "b": 7.045, "c": 6.749, "beta": 107.44}, "sites": [["Gd", "4e", 0.0258, 0.1246, 0.2338], ["Gd", "4e", 0.3858, 0.1462, 0.0831], ["Si", "4e", 0.2979, 0.5868, 0.039], ["O", "4e", 0.1152, 0.637, 0.9925], ["O", "4e", 0.1165, 0.1203, 0.948], ["O", "4e", 0.2949, 0.0695, 0.356], ["O", "4e", 0.3666, 0.0427, 0.7452], ["O", "4e", 0.404, 0.7311, 0.5494]], "relaxed_in": "r²SCAN", "starting_structure": "a calculated one from the Materials Project"}, "values": {"conductivity_W_per_m_K": 1.3, "conductivity_by_axis_W_per_m_K": {"a": 1.3, "b": 1.2, "c": 1.2}, "principal_conductivities_W_per_m_K": [1.2, 1.2, 1.4], "isotopically_pure_conductivity_W_per_m_K": 1.3, "conductivity_in_100_nm_grains_W_per_m_K": 1.2, "lattice_thermal_diffusivity_mm2_per_s": 0.43, "isochoric_heat_capacity_MJ_per_m3_K": 2.9, "heat_carriers": {"median_free_path_nm": 3.3, "median_speed_km_per_s": 2.4, "median_lifetime_ps": 1.1, "percent_of_heat_capacity_that_carries_half_the_heat": 0.8}, "frequency_below_which_heat_is_carried_cm-1": {"50%": 60, "90%": 461}, "percent_of_heat_by_frequency_cm-1": {"0 to 100": 64, "100 to 200": 15, "200 to 300": 5, "300 to 400": 3, "400 to 500": 5, "500 to 600": 4, "over 600": 4}, "percent_of_heat_by_branch": {"1": 21, "2": 24, "3": 13, "4": 2, "5": 1, "6": 1, "7 to 96": 39}, "modes_that_carry_the_most_heat": [{"branch": 3, "at": "q = (1/5, 0, 0)", "equivalent_wavevectors": 2, "frequency_cm-1": 42, "speed_km_per_s": 5.1, "lifetime_ps": 4.5, "percent_of_heat": 4.0}, {"branch": 1, "at": "q = (0, 1/5, 0)", "equivalent_wavevectors": 2, "frequency_cm-1": 30, "speed_km_per_s": 3.0, "lifetime_ps": 7.8, "percent_of_heat": 3.4}, {"branch": 2, "at": "q = (1/5, 0, 0)", "equivalent_wavevectors": 2, "frequency_cm-1": 27, "speed_km_per_s": 3.4, "lifetime_ps": 8.4, "percent_of_heat": 3.2}, {"branch": 2, "at": "q = (0, 0, 1/7)", "equivalent_wavevectors": 2, "frequency_cm-1": 25, "speed_km_per_s": 3.4, "lifetime_ps": 8.5, "percent_of_heat": 3.1}, {"branch": 1, "at": "q = (0, 0, 1/7)", "equivalent_wavevectors": 2, "frequency_cm-1": 24, "speed_km_per_s": 3.2, "lifetime_ps": 7.7, "percent_of_heat": 2.5}, {"branch": 3, "at": "q = (0, 0, 1/7)", "equivalent_wavevectors": 2, "frequency_cm-1": 43, "speed_km_per_s": 5.5, "lifetime_ps": 2.5, "percent_of_heat": 2.4}, {"branch": 1, "at": "q = (1/5, 0, −1/7)", "equivalent_wavevectors": 2, "frequency_cm-1": 27, "speed_km_per_s": 3.0, "lifetime_ps": 6.7, "percent_of_heat": 2.0}, {"branch": 2, "at": "q = (1/5, 0, −1/7)", "equivalent_wavevectors": 2, "frequency_cm-1": 29, "speed_km_per_s": 3.1, "lifetime_ps": 5.9, "percent_of_heat": 1.9}], "heat_capacity_weighted_anharmonic_linewidth_percent_of_frequency": 7.6, "cubic_forces_at_classical_thermal_displacements_percent_of_harmonic": 19, "four_phonon_percent_of_heat_carrying_phonons_scattering": 28, "tunnelling_percent_of_conductivity": 56}, "ground_state": {"method": "r²SCAN", "program": "dft", "energy_above_hull_meV_per_atom": 0, "magnetic_order": "antiferromagnetic", "kind_of_order_is_decided_in_this_method": false}, "notes_on_the_results": {"notes": ["The direction of the lowest principal value lies 30° from c.", "The conductivity would be 21% higher without four-phonon scattering, and unchanged in the relaxation-time approximation.", "Our own correction for the longest sound waves, which phono3py's mesh samples poorly, gives 6% of the conductivity.", "At 600 K its phonons are strongly damped. Heat then also shifts their frequencies, which is left out, and can change the value by a third or more.", "A separate calculation of its harmonic spectrum, by frozen waves, found no imaginary mode at its own wavevectors.", "The remaining notes are on the crystal's structure and ground state.", "The magnetic order is undecided, since the lowest states are too close to rank with confidence.", "The gap depends on the order: in r²SCAN and on the same k-points, another state, with a net moment of 3.5 μB per formula unit, has a gap that is 0.08 eV narrower."]}, "run_times": {"this_property": ["Drawing of randomly displaced supercells: 4 s on 4 vCPUs (AMD EPYC).", "r²SCAN single point, 74 runs (spin-polarised): from 24 s (96 atoms, 4 k-points) to 2.6 min (160 atoms, 6 k-points) on 16 vCPUs, summing to 76 min.", "PBEsol single point (32 atoms, 24 k-points, spin-polarised): 41 s on 4 vCPUs (AMD EPYC).", "PBEsol single point (32 atoms, 96 k-points, spin-polarised): 67 s on 16 vCPUs (Intel Xeon).", "PBEsol relaxation (32 atoms, 24 k-points, spin-polarised, 7 steps): 26 s on 16 vCPUs (AMD EPYC).", "PBEsol single point with band energies, 2 runs (32 atoms, 96 k-points, spin-polarised): 86 s (bands at 85 k-points) and 89 s (bands at 32 k-points) on 16 vCPUs (AMD EPYC).", "PBEsol DFPT permittivity and Born charges with their ground state (32 atoms, 24 k-points, 96-point k-mesh for the field's response in a reduced basis, spin-polarised): 7.2 min on 16 vCPUs (AMD EPYC).", "phono3py and FourPhonon, phonon Boltzmann transport with three-phonon scattering and randomly sampled four-phonon processes, after a fit of force constants to given forces (32 atoms, 175 three-phonon q-points): 9.6 min on 16 vCPUs (AMD EPYC).", "Together these used 26 vCPU-hours."]}}